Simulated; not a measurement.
{"formula": "HfTiB4", "space_group": "P6/mmm", "property": "optical response and colour of a metal", "method": {"name": "r²SCAN", "program": "dft", "known_error": "In our tests on 21 metals, its reflectance near 633 nm missed the measured one by 4 percentage points in the median, but by 19 to 28 in copper, TiN and AuAl₂, and in an earlier test by 38 in VN."}, "notes": ["The spectrum is that of independent particles, without local fields or spin–orbit coupling. The free electrons' damping isn't calculated, but taken as 0.1 eV. The transitions between bands are smeared by 0.1 eV, and their lifetimes, which would smooth peaks and dips, are left out.", "A reflectance is a flat surface's at normal incidence, and the colour is that of its mirror reflection in daylight. They and ε are means over polarisations. The film is free-standing and has that mean ε, and the sunlight is AM1.5G. The sphere is far smaller than the wavelength, and a value for a range is a mean over photon energy.", "The lowest plasmon is taken as the first energy at which ε₁ rises through zero with an ε₂ under 2, or under 5 if that zero is sharp. The strongest peak of energy loss can lie far higher. Over 8 eV ε₁ often grazes zero, so the plasmon can be many eV wide, and another zero could have counted. Its energy hasn't been tested against measurement."], "values": {"unscreened_plasma_energy_of_free_electrons_eV": 4.13, "least_unscreened_plasma_energy_over_polarisations_eV": 3.73, "polarisation_of_plasmon_and_onset": "across c", "lowest_plasmon_eV": 22.78, "interband_onset_eV": null, "reflectance_percent": {"450 nm": 50, "550 nm": 54, "633 nm": 55, "650 nm": 56}, "permittivity_at_633_nm": {"ε1": 1.3, "ε2": 23}, "interband_ε2": {"0.5 eV": 31, "0.75 eV": 33, "1 eV": 34, "1.25 eV": 33, "1.5 eV": 29, "2 eV": 23, "3 eV": 14, "5 eV": 8.5}, "colour_CIELAB": {"L*": 79, "a*": -1, "b*": 4, "C*": 4}, "sunlight_absorbed_by_an_opaque_piece_percent": 43, "daylight_through_a_10_nm_film_percent": 21, "width_of_hyperbolic_range_eV": 0.0, "absorption_of_a_small_sphere_in_water_um2_per_um3": {"400 to 700 nm": 14, "700 to 1350 nm": 4.4}, "mean_interband_ε2_from_800_to_2500_nm": 32}, "structure": {"cell": {"a": 3.084, "c": 6.704}, "sites": [["Hf", "1a", 0, 0, 0], ["Ti", "1b", 0, 0, 0.5], ["B", "4h", "1/3", "2/3", 0.2625]], "relaxed_in": "r²SCAN", "starting_structure": "a calculated one from the Materials Project"}, "ground_state": {"method": "r²SCAN", "program": "dft", "energy_above_hull_meV_per_atom": 12, "magnetic_order": "none"}, "notes_on_the_results": {"notes": ["The free electrons' plasma energy is 4.13 eV (4.3 across c and 3.7 along c). The plasmon is given for light polarised across c, where the crystal conducts best. That polarisation's ε₁ first rises through zero at 0.72 eV, but with an ε₂ of 40 that is too damped to count as a plasmon. The lowest zero that is sharp, or has little loss, is the plasmon at 22.78 eV.", "Up to 8 eV, the mean ε₂ of the transitions between bands has a local peak of 11 at 5.5 eV. For light polarised across c, the ε₂ of the transitions between bands is already over 1 at 0.3 eV, the lowest energy that is looked at, so no onset is given. A clear window, in which it stays under 1 just above the plasmon, is looked for only where the plasmon lies under 5 eV.", "The absorption of a small sphere of it in water has no strong, clear peak between 0.5 and 5 eV, but rises to 43 μm² per μm³ by 5 eV. The sphere's plasmon needs ε₁ near −3.5 and a small ε₂.", "From 5.48 eV to 6.80 eV, ε₁ is negative for one polarisation and positive for another, and that is the widest of several such stretches. But to count as hyperbolic it has to be larger in size than ε₂ in both, and no such range is 0.05 eV wide. Within that stretch it comes nearest at 5.57 eV, where ε is 2.0 + 8.9i across c and −3.4 + 15i along c."]}, "run_times": {"this_property": ["r²SCAN single point with independent-particle optics (6 atoms, 1,372 k-points, 56 bands, k·p interpolation between the k-points): 59 s on 4 vCPUs (Intel Xeon Platinum 8124M)."]}}